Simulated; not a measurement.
{"formula": "Y2RhSbO7", "space_group": "Imma", "property": "lattice thermal conductivity", "of": {"temperature_K": 600}, "method": {"name": "the phonons' Boltzmann equation with three-phonon, four-phonon and isotope scattering, and wave-like tunnelling between branches, on forces from r²SCAN", "program": "The DFT code, phono3py 4.13 and FourPhonon 1.3, with our own scripts for the force constants", "known_error": "In our test of r²SCAN near 300 K on 7 crystals with such strongly damped phonons, it was typically a factor of 1.4 from the measured value, and mostly too low."}, "notes": ["The crystal is taken as perfectly ordered, and any mixing of its elements on one kind of site, as in a solid solution, would usually lower the conductivity, and greatly if their masses differ widely.", "The conductivity is a mean over directions, for the perfect lattice as it is at 0 K, whether or not that survives to this temperature.", "The force constants were fitted to the forces in 64 randomly displaced supercells, with Born charges found by perturbation theory with r²SCAN.", "The strongest bonds set the cubic forces' share, which says little of a loosely held atom.", "The carriers' medians are weighted by the heat that each mode carries, and that of the free path needn't be the product of the other two. These medians follow whichever modes still carry the heat, so more scattering can raise them.", "Branches are counted from the lowest at each wavevector.", "The phonons' mesh has 250 wavevectors, and a listed mode's share of the heat is that of all its equivalent wavevectors together. The modes nearest Γ also stand for the longer waves that the mesh misses, so their shares, and those of the lowest frequencies, depend on the mesh.", "Tunnelling between branches is in the conductivity, and is left out of the shares of the heat and of the medians.", "An element's sites are numbered in the order in which the structure lists them.", "Wavevectors q are in the reciprocal axes of the conventional cell.", "The values leave out spin–orbit coupling.", "The remaining notes are on the crystal's structure and ground state.", "In our tests on compounds of Rh, Ir, Pd, Pt or Au with oxygen or a halogen, the gap in r²SCAN was typically 30 to 50% narrower than HSE06's, which may itself be too wide."], "caution": "Some of these results are doubtful; see the notes after them.", "values": {"conductivity_W_per_m_K": 4.1, "conductivity_by_axis_W_per_m_K": {"a": 3.8, "b": 4.4, "c": 4.0}, "isotopically_pure_conductivity_W_per_m_K": 4.1, "conductivity_in_100_nm_grains_W_per_m_K": 2.9, "conductivity_by_axis_within_one_100_nm_grain_W_per_m_K": {"a": 2.7, "b": 3.1, "c": 2.8}, "frequency_below_which_heat_is_carried_in_100_nm_grains_cm-1": {"50%": 78, "90%": 285}, "percent_of_heat_by_the_lowest_three_branches_in_100_nm_grains": 64, "lattice_thermal_diffusivity_mm2_per_s": 1.3, "isochoric_heat_capacity_MJ_per_m3_K": 3.14, "heat_carriers": {"median_free_path_nm": 32, "median_speed_km_per_s": 3.7, "median_lifetime_ps": 8.3, "percent_of_heat_capacity_that_carries_half_the_heat": 0.3}, "frequency_below_which_heat_is_carried_cm-1": {"50%": 60, "90%": 199}, "percent_of_heat_by_frequency_cm-1": {"0 to 50": 43, "50 to 100": 34, "100 to 150": 9, "150 to 200": 4, "200 to 250": 2, "250 to 300": 2, "300 to 350": 1, "350 to 400": 0, "over 400": 5}, "percent_of_heat_by_branch": {"1": 28, "2": 30, "3": 18, "4": 2, "5": 2, "6": 1, "7 to 66": 19}, "modes_that_carry_the_most_heat": [{"branch": 3, "at": "q = (0, 0, 1/5)", "equivalent_wavevectors": 2, "frequency_cm-1": 47, "speed_km_per_s": 7.1, "lifetime_ps": 30, "percent_of_heat": 7.2}, {"branch": 1, "at": "q = (0, 1/5, 0)", "equivalent_wavevectors": 2, "frequency_cm-1": 37, "speed_km_per_s": 3.9, "lifetime_ps": 54, "percent_of_heat": 6.0}, {"branch": 2, "at": "q = (1/5, 0, 0)", "equivalent_wavevectors": 2, "frequency_cm-1": 37, "speed_km_per_s": 3.8, "lifetime_ps": 53, "percent_of_heat": 6.0}, {"branch": 2, "at": "q = (0, 1/5, 1/5)", "equivalent_wavevectors": 4, "frequency_cm-1": 44, "speed_km_per_s": 3.7, "lifetime_ps": 26, "percent_of_heat": 4.3}, {"branch": 1, "at": "q = (0, 1/5, 1/5)", "equivalent_wavevectors": 4, "frequency_cm-1": 44, "speed_km_per_s": 3.7, "lifetime_ps": 22, "percent_of_heat": 3.6}, {"branch": 2, "at": "q = (1/5, 0, 1/5)", "equivalent_wavevectors": 4, "frequency_cm-1": 46, "speed_km_per_s": 3.8, "lifetime_ps": 20, "percent_of_heat": 3.5}, {"branch": 3, "at": "q = (0, 1/5, 0)", "equivalent_wavevectors": 2, "frequency_cm-1": 68, "speed_km_per_s": 7.1, "lifetime_ps": 8.3, "percent_of_heat": 3.2}, {"branch": 1, "at": "q = (1/5, 0, 1/5)", "equivalent_wavevectors": 4, "frequency_cm-1": 45, "speed_km_per_s": 3.8, "lifetime_ps": 18, "percent_of_heat": 3.1}], "heat_capacity_weighted_anharmonic_linewidth_percent_of_frequency": 4.7, "cubic_forces_at_classical_thermal_displacements_percent_of_harmonic": 19, "four_phonon_percent_of_heat_carrying_phonons_scattering": 12, "tunnelling_percent_of_conductivity": 17}, "structure": {"cell": {"a": 7.197, "b": 7.319, "c": 10.195}, "sites": [["Y", "4a", 0, 0, 0], ["Y", "4c", 0.25, 0.25, 0.25], ["Rh", "4d", 0.25, 0.25, 0.75], ["Sb", "4b", 0, 0, 0.5], ["O", "4e", 0, 0.25, 0.1286], ["O", "4e", 0, 0.25, 0.4232], ["O", "4e", 0, 0.25, 0.8486], ["O", "16j", 0.2056, 0.0332, 0.6261]], "relaxed_in": "r²SCAN", "starting_structure": "a guess, made by putting other elements into another crystal's structure, and relaxing or resizing it with learned potentials"}, "ground_state": {"method": "r²SCAN", "program": "dft", "energy_above_hull_meV_per_atom": 0, "magnetic_order": "none"}, "notes_on_the_results": {"notes": ["The conductivity would be 14% higher without four-phonon scattering, and unchanged in the relaxation-time approximation.", "Our own correction for the longest sound waves, which phono3py's mesh samples poorly, gives 18% of the conductivity.", "The grains' walls are taken to scatter every phonon. The conductivity in grains includes 0.71 W/(m K) of tunnelling, which was calculated again with the walls' scattering added to the modes' widths. The values by axis within one grain include tunnelling.", "Tunnelling isn't calculated again for the mean values without four-phonon scattering and with one isotope of each element, but is held at 0.71 W/(m K).", "By the fitted force constants, the lowest optical mode at Γ is 82 cm⁻¹, with 96% of its kinetic energy on Y (67% on Y1 and 29% on Y2); and the lowest mode of the waves that double the cell, at q = (0, 1/2, 1/2), is 83 cm⁻¹, with 79% of its kinetic energy on Y (54% on Y2 and 25% on Y1) and 12% on Sb. A mode can be low because its atoms are heavy, so these shares needn't show which atom is held most loosely.", "At 600 K its phonons are strongly damped. Heat then also shifts their frequencies, which is left out, and can change the value by a third or more.", "A separate calculation of its harmonic spectrum, by frozen waves, found no imaginary mode at its own wavevectors."]}, "run_times": {"this_property": ["Drawing of randomly displaced supercells: 3 s on 4 vCPUs (AMD EPYC).", "r²SCAN single point, 68 runs: from 9 s (66 atoms, 9 k-points) to 45 s (66 atoms, 32 k-points) on 16 vCPUs (AMD EPYC), summing to 28 min.", "r²SCAN DFPT permittivity and Born charges with their ground state (22 atoms, 72 k-points, further k-points of its own for the field's response): 28 s on 16 vCPUs (AMD EPYC).", "phono3py and FourPhonon, phonon Boltzmann transport with three-phonon scattering and randomly sampled four-phonon processes, after a fit of force constants to given forces (22 atoms, 250 three-phonon q-points): 4.0 min on 16 vCPUs (AMD EPYC).", "Together these used 8.7 vCPU-hours."]}}